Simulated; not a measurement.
{"formula": "La5AcN6", "space_group": "C2/m", "property": "effective masses", "method": {"name": "r²SCAN without spin–orbit coupling or phonons, as the bare bands' conductivity masses, averaged over each edge's carriers at 300 K", "program": "The DFT code and BoltzTraP2 26.3.1"}, "notes": ["A carrier's mass is the harmonic mean over directions.", "The distance to the next band is the least at one k-point, among the states within 0.1 eV of the edge.", "Spin–orbit coupling on its heavy atoms can change the masses markedly.", "Coordinates of k are in the reciprocal axes of the conventional cell.", "The remaining notes are on the crystal's structure and ground state.", "With spin–orbit coupling a gap in r²SCAN is usually too narrow, so it needn't be nearer the real one than the gap without."], "caution": "Some of these results are doubtful; see the notes after them.", "values": {"electron_mass_mₑ": 0.27, "electron_masses_by_direction_mₑ": {"at 2° from [101]": 0.25, "along b": 0.26, "at 2° from [10−1]": 0.31}, "electron_density_of_states_mass_mₑ": 0.61, "effective_density_of_conduction_states_at_300_K_per_cm3": 1.2e+19, "conduction_bottom_at": "zone-boundary point k = (0, 1, 0)", "distance_to_the_next_conduction_band_eV": 1.18, "hole_mass_mₑ": 0.67, "hole_masses_by_direction_mₑ": {"along [10−1]": 0.46, "along b": 0.87, "along [101]": 0.87}, "hole_density_of_states_mass_mₑ": 1.6, "effective_density_of_valence_states_at_300_K_per_cm3": 5.1e+19, "valence_top_at": "zone-boundary point k = (0, 1, 0)", "distance_to_the_next_valence_band_eV": 0.15}, "structure": {"cell": {"a": 6.546, "b": 11.34, "c": 6.542, "beta": 109.46}, "sites": [["La", "2a", 0, 0, 0], ["La", "4g", 0, 0.331, 0], ["La", "4h", 0, 0.1661, 0.5], ["Ac", "2d", 0, 0.5, 0.5], ["N", "4i", 0.242, 0, 0.7519], ["N", "8j", 0.2448, 0.1706, 0.2469]], "relaxed_in": "r²SCAN", "starting_structure": "a calculated one from the Alexandria database"}, "ground_state": {"method": "r²SCAN", "program": "dft", "energy_above_hull_meV_per_atom": 17, "magnetic_order": "none"}, "notes_on_the_results": {"notes": ["The gap of these bands, 0.15 eV, is well under HSE06's with spin–orbit coupling, 0.56, so a light band's mass is probably too light.", "The remaining notes are on the crystal's structure and ground state.", "In r²SCAN, a gap as narrow as this crystal's is often half the real one, or less."], "on_the_method": {"known_error": "These bands' gap is far from HSE06's, which our tests don't cover, and a light band's mass can then be off by a factor of two or more."}}, "run_times": {"this_property": ["r²SCAN single point with band energies, 5 runs (12 atoms, 108 k-points): from 11 s to 30 s (both of those: bands at 320 k-points) on 16 vCPUs, summing to 98 s.", "BoltzTraP2, band interpolation and Boltzmann transport (12 atoms, 4 bands, 587 irreducible k-points): 9 s on 4 vCPUs (AMD EPYC).", "Together these used 27 vCPU-minutes."]}}